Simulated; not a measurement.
{"formula": "C9H14Cl2OTi", "space_group": "P2_1", "property": "electric field gradients and quadrupole couplings", "method": {"name": "r²SCAN+rVV10", "program": "dft", "known_error": "In our tests on 74 crystals, 83 quadrupole couplings of various elements lay typically 10% from the measured ones, and within 25% four times in five, though small ones can be far off."}, "notes": ["The gradients are for atoms at rest. Vzz is the tensor's principal value of largest size. A coupling is the size of eQVzz/h, for the isotope's tabulated quadrupole moment Q (Stone, IAEA, INDC(NDS)-0833, 2021). A site's number counts its element's sites in the structure's order.", "Our tests had no ²H. Where water or a CH₃, NH₃ or NH₄ group turns, a measured coupling is an average, and can be far smaller.", "The remaining notes are on the crystal's structure and ground state.", "In a crystal of molecules, the gap in r²SCAN+rVV10 was typically 35 to 45% narrower than by G₀W₀ in our tests."], "caution": "Some of these results are doubtful; see the notes after them.", "values": {"sites": {"Ti": {"Vzz_1e21_V_per_m2": -4.29, "asymmetry": 0.78, "isotope": "49Ti", "quadrupole_coupling_size_MHz": 25.6, "highest_NQR_line_MHz": 5.13}, "H1": {"Vzz_1e21_V_per_m2": 2.87, "asymmetry": 0.05, "isotope": "2H", "quadrupole_coupling_size_MHz": 0.198, "highest_NQR_line_MHz": 0.151}, "H2": {"Vzz_1e21_V_per_m2": 2.85, "asymmetry": 0.04, "isotope": "2H", "quadrupole_coupling_size_MHz": 0.197, "highest_NQR_line_MHz": 0.15}, "H3": {"Vzz_1e21_V_per_m2": 2.74, "asymmetry": 0.08, "isotope": "2H", "quadrupole_coupling_size_MHz": 0.189, "highest_NQR_line_MHz": 0.146}, "H4": {"Vzz_1e21_V_per_m2": 2.7, "asymmetry": 0.01, "isotope": "2H", "quadrupole_coupling_size_MHz": 0.187, "highest_NQR_line_MHz": 0.141}, "H5": {"Vzz_1e21_V_per_m2": 2.65, "asymmetry": 0.08, "isotope": "2H", "quadrupole_coupling_size_MHz": 0.183, "highest_NQR_line_MHz": 0.141}, "H6": {"Vzz_1e21_V_per_m2": 2.86, "asymmetry": 0.04, "isotope": "2H", "quadrupole_coupling_size_MHz": 0.197, "highest_NQR_line_MHz": 0.15}, "H7": {"Vzz_1e21_V_per_m2": 2.87, "asymmetry": 0.04, "isotope": "2H", "quadrupole_coupling_size_MHz": 0.198, "highest_NQR_line_MHz": 0.151}, "H8": {"Vzz_1e21_V_per_m2": 2.86, "asymmetry": 0.04, "isotope": "2H", "quadrupole_coupling_size_MHz": 0.198, "highest_NQR_line_MHz": 0.15}, "H9": {"Vzz_1e21_V_per_m2": 2.72, "asymmetry": 0.03, "isotope": "2H", "quadrupole_coupling_size_MHz": 0.188, "highest_NQR_line_MHz": 0.142}, "H10": {"Vzz_1e21_V_per_m2": 2.62, "asymmetry": 0.08, "isotope": "2H", "quadrupole_coupling_size_MHz": 0.181, "highest_NQR_line_MHz": 0.139}, "H11": {"Vzz_1e21_V_per_m2": 2.69, "asymmetry": 0.09, "isotope": "2H", "quadrupole_coupling_size_MHz": 0.186, "highest_NQR_line_MHz": 0.143}, "H12": {"Vzz_1e21_V_per_m2": 2.59, "asymmetry": 0.05, "isotope": "2H", "quadrupole_coupling_size_MHz": 0.179, "highest_NQR_line_MHz": 0.136}, "H13": {"Vzz_1e21_V_per_m2": 2.97, "asymmetry": 0.05, "isotope": "2H", "quadrupole_coupling_size_MHz": 0.206, "highest_NQR_line_MHz": 0.157}, "H14": {"Vzz_1e21_V_per_m2": 2.97, "asymmetry": 0.05, "isotope": "2H", "quadrupole_coupling_size_MHz": 0.206, "highest_NQR_line_MHz": 0.157}, "C1": {"Vzz_1e21_V_per_m2": -0.54, "asymmetry": 0.36}, "C2": {"Vzz_1e21_V_per_m2": 4.58, "asymmetry": 0.11}, "C3": {"Vzz_1e21_V_per_m2": 2.65, "asymmetry": 0.26}, "C4": {"Vzz_1e21_V_per_m2": 2.73, "asymmetry": 0.32}, "C5": {"Vzz_1e21_V_per_m2": -1.03, "asymmetry": 0.94}, "C6": {"Vzz_1e21_V_per_m2": 2.22, "asymmetry": 0.14}, "C7": {"Vzz_1e21_V_per_m2": 4.51, "asymmetry": 0.16}, "C8": {"Vzz_1e21_V_per_m2": 2.18, "asymmetry": 0.17}, "C9": {"Vzz_1e21_V_per_m2": 2.43, "asymmetry": 0.08}, "O": {"Vzz_1e21_V_per_m2": -17.7, "asymmetry": 0.78, "isotope": "17O", "quadrupole_coupling_size_MHz": 11.0, "highest_NQR_line_MHz": 3.01}, "Cl1": {"Vzz_1e21_V_per_m2": 7.4, "asymmetry": 0.41, "Vzz_axis": "towards a neighbouring Ti", "isotope": "35Cl", "quadrupole_coupling_size_MHz": 14.6, "highest_NQR_line_MHz": 7.51}, "Cl2": {"Vzz_1e21_V_per_m2": 7.51, "asymmetry": 0.13, "Vzz_axis": "towards a neighbouring Ti", "isotope": "35Cl", "quadrupole_coupling_size_MHz": 14.8, "highest_NQR_line_MHz": 7.44}}}, "structure": {"cell": {"a": 6.796, "b": 9.093, "c": 9.06, "beta": 109.13}, "sites": [["Ti", "2a", 0.1756, 0.0038, 0.2156], ["H", "2a", 0.1105, 0.3927, 0.0476], ["H", "2a", 0.1229, 0.5882, 0.0501], ["H", "2a", 0.1435, 0.0832, 0.5723], ["H", "2a", 0.1932, 0.413, 0.5723], ["H", "2a", 0.2182, 0.8945, 0.6048], ["H", "2a", 0.2214, 0.1721, 0.9401], ["H", "2a", 0.2297, 0.4867, 0.9253], ["H", "2a", 0.2133, 0.8777, 0.915], ["H", "2a", 0.2527, 0.5972, 0.5417], ["H", "2a", 0.3488, 0.4562, 0.3514], ["H", "2a", 0.3858, 0.0352, 0.7161], ["H", "2a", 0.4765, 0.3195, 0.491], ["H", "2a", 0.4896, 0.2421, 0.2223], ["H", "2a", 0.4718, 0.7667, 0.1812], ["C", "2a", 0.1048, 0.4906, 0.9764], ["C", "2a", 0.274, 0.007, 0.6019], ["C", "2a", 0.3149, 0.0958, 0.0262], ["C", "2a", 0.3094, 0.9408, 0.0131], ["C", "2a", 0.3204, 0.4895, 0.5805], ["C", "2a", 0.4548, 0.1325, 0.175], ["C", "2a", 0.4378, 0.4367, 0.4744], ["C", "2a", 0.4455, 0.8821, 0.1538], ["C", "2a", 0.4631, 0.5005, 0.7451], ["O", "2a", 0.3723, 0.021, 0.4853], ["Cl", "2a", 0.0436, 0.2148, 0.2867], ["Cl", "2a", 0.095, 0.7787, 0.2973]], "relaxed_in": "r²SCAN+rVV10", "starting_structure": "a measured one from the Crystallography Open Database"}, "ground_state": {"method": "r²SCAN+rVV10", "program": "dft", "energy_above_hull_meV_per_atom": 184, "magnetic_order": "none"}, "notes_on_the_results": {"notes": ["By Löwdin's projections, Cl1's p orbital along the axis of Vzz holds 1.73 electrons, and the two across it 1.88 each on average; Cl2's p orbital along the axis of Vzz holds 1.73 electrons, and the two across it 1.88 each on average. These counts move charge from anions to cations, so they compare only between sites with like neighbours, and to about 0.03 electron. In our tests an imbalance of under 0.2 electron followed the gradient poorly.", "Where the asymmetry is near 1, Vzz's sign and axis say little."]}, "run_times": {"this_property": ["r²SCAN+rVV10 single point with electric field gradients (54 atoms, 72 k-points): 23 s on 16 vCPUs (AMD EPYC).", "r²SCAN+rVV10 single point (54 atoms, 72 k-points): 1.8 min on 16 vCPUs (Intel Xeon).", "Together these used 35 vCPU-minutes."]}}